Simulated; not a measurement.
{"formula": "Ca5Pu3N8", "space_group": "R-3m", "property": "plasma frequency and Fermi velocity", "method": {"name": "r²SCAN", "program": "The DFT code and BoltzTraP2 26.3.1", "known_error": "In our tests on 28 metals, its plasma frequencies missed the measured ones by 13% in the median and were mostly too high, most of all in the magnets Fe and FeSn, at 1.7 and 2.6 times the measured."}, "notes": ["BoltzTraP2 interpolated the bands from 1652 irreducible k-points. The sums over the Fermi surface are at 300 K, without spin–orbit coupling. The plasma frequency is Drude's, unscreened. All electrons are taken to have one mean free path λ, which isn't calculated. Correlations that make electrons heavier are left out.", "In reality an actinide's 5f bands are much changed by spin–orbit coupling and by correlation, which are left out, so these figures are only a rough guide wherever those bands reach the Fermi level.", "These are the figures of the magnetic order that is given, and can change much with that order.", "The remaining notes are on the crystal's structure and ground state.", "A partly filled 5f shell has several states in r²SCAN, and a calculation can end in one that is up to 0.1 eV per atom above the lowest, with another gap and another ranking of the magnetic orders. In our tests, r²SCAN's volumes for metals with moments on plutonium ran from 6% too small to 10% too large.", "The ground state's moments on plutonium are the spins alone, without the orbital moments that spin–orbit coupling brings. The real moments on plutonium, and their order, may be quite different, and in many such metals they vanish.", "DFT can miss strong correlation in the 5f bands of plutonium, so the real states at the Fermi level may be quite different.", "r²SCAN can give a metal moments that are too large, or that the real one lacks, and can choose the wrong order."], "caution": "Some of these results are doubtful; see the notes after them.", "structure": {"cell": {"a": 6.954, "c": 16.965}, "sites": [["Ca", "3a", 0, 0, 0], ["Ca", "3b", 0, 0, 0.5], ["Ca", "9d", 0.5, 0, 0.5], ["Pu", "9e", 0.5, 0, 0], ["N", "6c", 0, 0, 0.2586], ["N", "18h", 0.1555, 0.8445, 0.5946]], "relaxed_in": "r²SCAN", "starting_structure": "a calculated one from the Alexandria database"}, "values": {"plasma_frequency_eV": 0.78, "rms_fermi_velocity_1e5_m_per_s": 1.66, "resistivity_times_mean_free_path_1e-16_ohm_m2": 141, "lowest_plasma_frequency_eV": 0.11, "highest_plasma_frequency_eV": 0.96, "resistivity_times_mean_free_path_along_best_axis_1e-16_ohm_m2": 94.9, "resistivity_times_mean_free_path_along_worst_axis_1e-16_ohm_m2": null, "spin_polarisation_of_current_percent": 100}, "ground_state": {"method": "r²SCAN", "program": "dft", "energy_above_hull_meV_per_atom": 2, "magnetic_order": "ferromagnetic", "kind_of_order_is_decided_in_this_method": false}, "notes_on_the_results": {"notes": ["The plasma frequency is 0.96 eV in the ab plane and 0.11 along c, with a root mean square of 0.78.", "The resistivity times λ is 94.9 × 10⁻¹⁶ Ω m² in the ab plane and 5300 along c, with a harmonic mean of 141. A product of over 999 isn't given as a value, since it is only rough, and the k-mesh's noise can make it far too low.", "The mean plasma frequency is 0.78 eV for the majority spin and 0.00 eV for the minority spin, which add in squares. In these sums the two spins have 0.13 and 0.00 states per eV and atom. With one relaxation time, the current's spin polarisation is 100%, in favour of the majority spin.", "A plasma frequency under 0.2 eV may be mostly the k-mesh's noise.", "In this method it has few carriers, whose number rests on a slight overlap of the bands, so these figures are only rough.", "The remaining notes are on the crystal's structure and ground state.", "The magnetic order is undecided, since the lowest states are too close to rank with confidence.", "The ground state's bands, in r²SCAN, touch or overlap only slightly, and that functional can close a real gap.", "Spin–orbit coupling takes the ground state's density of states at the Fermi level from 0.15 to 0.21 per eV per atom."]}, "run_times": {"this_property": ["r²SCAN single point with band energies, 13 runs (16 atoms, 484 k-points, spin-polarised): from 2.5 min (bands at 320 k-points) to 8.8 min (bands at 413 k-points) on 16 vCPUs, summing to 77 min.", "BoltzTraP2, band interpolation and Boltzmann transport, 5 runs (16 atoms, 9 bands): from 4 s (231 irreducible k-points) to 17 s (1,652 irreducible k-points) on 4 vCPUs, summing to 37 s.", "Together these used 21 vCPU-hours."]}}